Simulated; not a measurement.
{"material": "amorphous SiO₂/largely crystalline HfO₂ with an oxide layer of 75% Dy and 25% Sn", "family": "dipole layers between amorphous silica and largely crystalline hafnia", "design": {"dopant": "Dy", "codopant": "Sn", "share": 25}, "added_cations_1e14_per_cm2": {"Dy": 5.44, "Sn": 1.81}, "method": "Learned potentials made this structure. NEP89 quenched the two films, and PET-MAD relaxed them, and then, with every mass set to 25 u, melted the middle of the stack at 5000 K, held it at 3200 K for 4.5 ps, cooled it to 1400 K in 9 ps and then to 100 K, and relaxed it. r²SCAN in our DFT code at 500 eV (PAW, Γ point, dipole correction) then relaxed it for up to 12 steps, towards 0.12 eV/Å. Atoms tagged 0 stayed where the potentials put them, and those tagged 2 moved as one body. The undoped stacks' and crystalline oxides' values were calculated beforehand in our DFT code, with the same PAW files. A threshold shift is the vacuum step of a blank, which is the same stack with a layer of HfO₂, less this stack's. The learned potential is poor for open 4f shells, so it melted Y in place of Dy, and only the DFT relaxation tells the two apart. There Dy is trivalent, with its 4f electrons held in the core, so their levels are left out of the gap.", "check_against_measurements": "This method missed its check: for six elements, differences between mean shifts were 0.32 V off, where 0.25 was allowed and predicting no change gives 0.44. That supports a large change's direction, and not its size. The other quantities are unchecked. Measured with Dy alone, in other stacks: about −0.25 V from a 1 nm cap, of which an unknown share reached the interface (Van Elshocht et al., Journal of Vacuum Science and Technology B 27, 209, 2009). No measured shift was compared for Sn.", "limits": "There is no silicon channel, gate metal or fixed charge, and the layer was put at the interface by hand. The potentials have no explicit long-range electrostatics. PET-MAD's energies favour large dipoles more than r²SCAN's do, so it probably exaggerates differences between layers. The slab's free faces can set its gap. The melt's height is fixed by an assumed volume for each oxide, which the added thickness mostly repeats.", "note": "This is one small glass. Its step scatters from glass to glass by 0.6 to 1.2 V, depending on the layer, so only the mean of many is a prediction. A state's shares are as our DFT code divides it among the atoms, and another division would give other shares.", "caution": "Some of these results are doubtful; see the notes after them.", "zero_of_the_shifts": "The blank only adds HfO₂ to HfO₂, which should shift nothing, yet its vacuum step lies 0.26 ± 0.05 V from that of the stack with no layer, for an unknown cause. So the zero of these shifts is unsure by about that much, and those from the blank were mostly more negative than the measured ones. This layer's mean shift is negative from the blank and positive from the stack with no layer, so the calculation doesn't show which way it moves a threshold.", "threshold_shift_of_all_cells_V": {"mean": -0.245, "standard_error": 0.073, "cells": 123, "mean_from_the_stack_with_no_layer": 0.01}, "r2SCAN": {"vacuum_step_hafnia_less_silica_eV": -1.028, "slab_gap_eV": 0.423, "highest_filled_state_shares": {"O": 0.96, "Si": 0.04, "Hf": 0.0, "Dy": 0.0, "Sn": 0.0}, "lowest_empty_state_shares": {"O": 0.58, "Si": 0.04, "Hf": 0.04, "Dy": 0.07, "Sn": 0.27}, "threshold_shift_V": -0.565, "largest_force_left_eV_per_angstrom": 0.198, "dopants": {"Dy": {"effective_coordination_number": 5.42, "oxygen_bond_angstrom": 2.284, "share_of_its_oxygens_on_Si": 0.57, "share_of_its_oxygens_on_Hf": 0.54}, "Sn": {"effective_coordination_number": 5.18, "oxygen_bond_angstrom": 2.032, "share_of_its_oxygens_on_Si": 0.27, "share_of_its_oxygens_on_Hf": 0.55}}, "Si_O_Si_bridges": 40, "oxygens_on_one_Si": 17, "O_O_bonds": 0}, "structure_from_the_learned_potentials": {"cell_angstrom": [10.5, 10.5, 29.0], "elements": "O O O Si O O Si O O Si Si Si O O Si Si O Si O Si O Si Si Si O O Si O Si O O O Si Si O O Si O O Si O O Si O O O O O O O O O O Si O Si Si O O Si O O O O O O O O Si O O O O O O O Hf Hf Hf Hf Hf Hf O Hf O Hf O O O O Hf O Hf O O O Hf O O Hf O O O O O O Hf Hf O O O O Hf Hf O O O O O O O O O O Hf O O O O O Hf Hf Hf Hf O Hf O Hf O O O O O Hf O O O O Dy Dy O Sn O Dy O O O O Dy O Dy O Sn Dy O", "tags": "100100001000001110111101111100100010100001000010111100110001100001110101211222212111111212221122221122111111212121212111212221212211222212121221111111111111111111111", "positions_angstrom": [[3.046, 1.374, 12.354], [1.394, 6.51, 7.393], [8.62, 4.161, 5.136], [0.468, 7.177, 10.988], [8.257, 10.079, 8.676], [5.277, 7.773, 5.608], [3.845, 8.242, 6.176], [9.301, 0.424, 6.574], [5.349, 8.259, 10.134], [4.896, 7.31, 8.886], [1.675, 0.043, 8.762], [8.517, 4.153, 8.264], [9.757, 8.275, 7.307], [2.667, 0.768, 7.724], [8.872, 8.464, 12.682], [7.244, 3.639, 10.651], [6.164, 4.38, 11.628], [6.628, 7.547, 6.462], [4.142, 6.033, 9.533], [4.531, 1.366, 11.573], [2.176, 4.468, 10.38], [10.107, 5.792, 13.405], [4.367, 3.67, 6.179], [5.88, 8.99, 11.476], [3.963, 6.99, 14.904], [0.228, 2.086, 12.168], [9.351, 2.759, 12.8], [0.034, 5.895, 11.833], [2.022, 5.938, 6.011], [6.277, 7.185, 8.028], [8.946, 7.02, 13.491], [3.202, 4.806, 6.044], [3.911, 0.792, 6.714], [8.727, 9.536, 7.225], [6.468, 2.675, 9.583], [3.847, 7.892, 7.78], [0.602, 1.565, 16.279], [3.892, 2.138, 5.756], [4.679, 3.568, 7.768], [0.535, 7.675, 8.114], [0.061, 2.708, 6.305], [8.284, 2.809, 11.578], [7.195, 4.681, 5.806], [7.486, 8.92, 6.394], [1.434, 8.998, 8.358], [0.747, 5.16, 5.294], [10.403, 3.044, 16.097], [3.81, 9.864, 5.933], [10.478, 7.05, 9.492], [10.286, 8.497, 11.727], [7.485, 8.752, 11.875], [5.352, 2.225, 12.716], [7.202, 4.192, 7.344], [10.064, 4.243, 5.956], [9.642, 4.229, 13.476], [3.051, 5.75, 10.693], [5.148, 2.332, 8.696], [7.341, 6.294, 5.745], [0.371, 0.977, 8.56], [5.848, 3.778, 13.137], [1.932, 0.201, 10.345], [2.702, 7.331, 5.421], [9.688, 4.899, 7.407], [8.979, 2.593, 8.38], [5.714, 4.137, 5.328], [2.128, 7.206, 11.0], [3.733, 5.725, 12.165], [8.131, 4.675, 9.749], [9.943, 1.676, 7.429], [5.039, 8.455, 12.732], [5.21, 1.019, 7.71], [5.436, 0.066, 11.312], [9.945, 0.766, 23.864], [1.805, 9.418, 17.597], [9.541, 1.984, 19.349], [1.196, 3.159, 21.848], [2.948, 4.576, 22.329], [1.195, 1.914, 23.436], [8.201, 7.158, 23.439], [2.566, 5.75, 18.87], [6.448, 4.577, 22.329], [8.196, 3.497, 19.734], [2.814, 1.88, 19.839], [8.081, 0.365, 19.619], [4.348, 6.671, 19.253], [4.106, 5.205, 15.857], [1.263, 7.033, 19.419], [8.207, 8.408, 21.857], [8.883, 1.83, 14.025], [1.197, 5.687, 22.049], [9.948, 9.822, 22.342], [1.199, 8.408, 21.856], [0.94, 2.948, 19.624], [7.571, 10.447, 17.817], [9.951, 8.454, 23.818], [2.947, 8.456, 23.812], [8.197, 1.911, 23.434], [2.945, 3.209, 23.804], [1.451, 1.123, 14.908], [6.032, 5.587, 18.432], [9.946, 3.207, 23.809], [4.696, 0.438, 22.045], [9.828, 9.829, 20.082], [2.245, 8.89, 13.758], [6.03, 5.717, 16.381], [6.689, 7.451, 18.483], [5.009, 8.523, 19.643], [0.806, 4.924, 16.185], [4.699, 5.691, 22.041], [2.487, 6.21, 16.836], [6.444, 3.208, 23.8], [2.96, 4.312, 20.22], [2.945, 9.824, 22.338], [3.021, 0.381, 18.492], [2.952, 6.014, 23.857], [4.56, 9.322, 17.762], [8.199, 0.434, 22.05], [9.996, 4.327, 20.243], [1.172, 4.337, 18.187], [1.461, 1.598, 17.685], [2.946, 0.768, 23.86], [9.624, 8.059, 17.543], [1.194, 0.436, 22.051], [4.694, 3.164, 21.846], [6.446, 9.825, 22.338], [4.401, 4.319, 17.991], [6.448, 6.014, 23.856], [6.476, 9.744, 20.24], [8.202, 3.159, 21.848], [8.199, 5.687, 22.045], [8.364, 0.28, 15.246], [4.652, 2.928, 19.669], [4.695, 1.914, 23.43], [4.7, 7.16, 23.436], [9.947, 6.012, 23.862], [9.948, 4.574, 22.334], [2.56, 3.818, 15.633], [1.198, 7.159, 23.44], [0.886, 5.989, 14.359], [6.45, 8.456, 23.809], [3.274, 9.639, 20.045], [4.698, 8.413, 21.853], [6.444, 0.768, 23.858], [0.374, 8.64, 18.826], [9.92, 0.467, 16.401], [9.356, 5.547, 16.076], [9.308, 9.692, 13.66], [4.591, 4.119, 14.144], [3.456, 2.105, 14.557], [7.907, 7.395, 16.569], [4.726, 1.458, 18.164], [5.83, 0.223, 16.843], [7.117, 3.995, 14.027], [1.713, 2.412, 10.594], [6.254, 4.464, 20.166], [7.045, 9.274, 15.585], [6.927, 1.624, 15.842], [4.13, 2.057, 10.081], [3.081, 8.767, 15.956], [7.683, 4.345, 17.999], [0.982, 10.48, 12.896], [4.124, 0.3, 15.674], [3.409, 7.437, 13.052], [8.158, 3.703, 15.827], [6.795, 1.988, 19.769]]}, "structure_after_r2SCAN": {"cell_angstrom": [10.5, 10.5, 29.0], "elements": "O O O Si O O Si O O Si Si Si O O Si Si O Si O Si O Si Si Si O O Si O Si O O O Si Si O O Si O O Si O O Si O O O O O O O O O O Si O Si Si O O Si O O O O O O O O Si O O O O O O O Hf Hf Hf Hf Hf Hf O Hf O Hf O O O O Hf O Hf O O O Hf O O Hf O O O O O O Hf Hf O O O O Hf Hf O O O O O O O O O O Hf O O O O O Hf Hf Hf Hf O Hf O Hf O O O O O Hf O O O O Dy Dy O Sn O Dy O O O O Dy O Dy O Sn Dy O", "tags": "100100001000001110111101111100100010100001000010111100110001100001110101211222212111111212221122221122111111212121212111212221212211222212121221111111111111111111111", "positions_angstrom": [[3.004, 1.47, 12.229], [1.394, 6.51, 7.393], [8.62, 4.161, 5.136], [0.336, 7.16, 10.993], [8.257, 10.079, 8.676], [5.277, 7.773, 5.608], [3.845, 8.242, 6.176], [9.301, 0.424, 6.574], [5.311, 8.28, 10.097], [4.896, 7.31, 8.886], [1.675, 0.043, 8.762], [8.517, 4.153, 8.264], [9.757, 8.275, 7.307], [2.667, 0.768, 7.724], [8.83, 8.608, 12.587], [7.241, 3.639, 10.587], [6.098, 4.408, 11.46], [6.628, 7.547, 6.462], [4.1, 6.043, 9.5], [4.486, 1.404, 11.48], [2.055, 4.489, 10.216], [9.959, 5.88, 13.589], [4.367, 3.67, 6.179], [5.822, 9.023, 11.429], [3.996, 7.008, 14.696], [0.206, 2.078, 11.996], [9.388, 2.782, 12.689], [-0.258, 6.023, 11.91], [2.022, 5.938, 6.011], [6.277, 7.185, 8.028], [8.828, 7.256, 13.536], [3.202, 4.806, 6.044], [3.911, 0.792, 6.714], [8.727, 9.536, 7.225], [6.482, 2.639, 9.552], [3.847, 7.892, 7.78], [0.659, 1.652, 16.065], [3.892, 2.138, 5.756], [4.679, 3.568, 7.768], [0.535, 7.675, 8.114], [0.061, 2.708, 6.305], [8.246, 2.814, 11.539], [7.195, 4.681, 5.806], [7.486, 8.92, 6.394], [1.434, 8.998, 8.358], [0.747, 5.16, 5.294], [10.462, 3.134, 15.929], [3.81, 9.864, 5.933], [10.469, 6.996, 9.466], [10.227, 8.572, 11.623], [7.421, 8.86, 11.827], [5.342, 2.262, 12.594], [7.202, 4.192, 7.344], [10.064, 4.243, 5.956], [9.757, 4.201, 13.371], [2.967, 5.721, 10.604], [5.148, 2.332, 8.696], [7.341, 6.294, 5.745], [0.371, 0.977, 8.56], [5.85, 3.824, 12.97], [1.906, 0.187, 10.349], [2.702, 7.331, 5.421], [9.688, 4.899, 7.407], [8.979, 2.593, 8.38], [5.714, 4.137, 5.328], [2.02, 7.152, 11.008], [3.649, 5.642, 12.069], [8.138, 4.693, 9.731], [9.943, 1.676, 7.429], [4.948, 8.423, 12.632], [5.21, 1.019, 7.71], [5.339, 0.08, 11.25], [10.081, 0.802, 23.453], [1.859, 9.516, 17.243], [9.643, 2.069, 18.966], [1.331, 3.196, 21.437], [3.084, 4.613, 21.918], [1.331, 1.95, 23.024], [8.337, 7.195, 23.028], [2.505, 5.955, 18.626], [6.583, 4.614, 21.917], [8.348, 3.613, 19.329], [2.966, 1.938, 19.521], [8.169, 0.477, 19.206], [4.393, 6.727, 18.852], [4.19, 5.251, 15.657], [1.06, 7.18, 18.929], [8.343, 8.444, 21.445], [8.936, 1.896, 13.962], [1.333, 5.723, 21.637], [10.084, 9.859, 21.931], [1.335, 8.445, 21.444], [1.099, 3.007, 19.258], [7.69, 10.56, 17.367], [10.087, 8.491, 23.407], [3.083, 8.493, 23.401], [8.332, 1.948, 23.023], [3.081, 3.246, 23.393], [1.465, 1.222, 14.688], [6.168, 5.693, 18.08], [10.082, 3.244, 23.398], [4.832, 0.475, 21.634], [9.875, 9.879, 19.595], [2.239, 8.94, 13.558], [6.105, 5.846, 16.04], [6.745, 7.565, 18.101], [5.141, 8.557, 19.262], [0.971, 4.968, 15.886], [4.834, 5.727, 21.63], [2.56, 6.284, 16.606], [6.58, 3.244, 23.388], [3.043, 4.398, 19.811], [3.081, 9.861, 21.927], [3.105, 0.419, 18.193], [3.088, 6.05, 23.446], [4.624, 9.386, 17.422], [8.335, 0.471, 21.638], [10.141, 4.398, 19.849], [1.283, 4.461, 17.871], [1.576, 1.723, 17.433], [3.082, 0.805, 23.449], [9.561, 8.149, 16.827], [1.33, 0.473, 21.64], [4.83, 3.201, 21.434], [6.582, 9.862, 21.926], [4.606, 4.325, 17.608], [6.584, 6.051, 23.445], [6.591, 9.834, 19.82], [8.338, 3.196, 21.436], [8.335, 5.724, 21.634], [8.429, 0.318, 15.158], [4.781, 2.993, 19.269], [4.831, 1.951, 23.018], [4.836, 7.197, 23.024], [10.083, 6.049, 23.45], [10.084, 4.611, 21.922], [2.569, 3.903, 15.361], [1.334, 7.196, 23.029], [1.018, 6.139, 14.139], [6.585, 8.493, 23.398], [3.4, 9.668, 19.697], [4.834, 8.449, 21.442], [6.58, 0.804, 23.447], [0.243, 8.759, 18.187], [10.032, 0.523, 16.293], [9.413, 5.633, 15.291], [9.336, 9.854, 13.508], [4.633, 4.137, 14.01], [3.463, 2.149, 14.333], [7.831, 7.409, 15.894], [4.806, 1.488, 17.822], [5.857, 0.282, 16.491], [7.151, 4.121, 13.781], [1.632, 2.439, 10.43], [6.414, 4.56, 19.776], [6.982, 9.373, 15.217], [6.936, 1.715, 15.546], [4.09, 2.105, 10.013], [3.154, 8.84, 15.643], [7.899, 4.55, 17.599], [0.986, 10.494, 12.659], [4.144, 0.356, 15.37], [3.296, 7.386, 12.888], [8.246, 3.668, 15.493], [6.904, 2.113, 19.32]]}, "notes_on_the_results": {"known_limit": "Where our DFT code holds a lanthanide's 4f shell in the core, it uses pslibrary's PAW files with an added f projector. That projector was set by agreement with VASP, so a repeat in VASP isn't wholly independent. "}, "run_times": ["melt and quench of 2 cells with the learned potential PET-MAD, 64 runs (165 atoms): 2,145 to 5,283 s each on 4 vCPUs (AMD EPYC, Intel Xeon).", "r²SCAN relaxation in our DFT code, 126 runs (165 atoms): 118 to 1,327 s each on 16 vCPUs (AMD EPYC, Intel Xeon).", "HSE06 single point in our DFT code, 4 runs (165 atoms): 868 to 1,175 s each on 16 vCPUs (AMD EPYC, Intel Xeon)."]}